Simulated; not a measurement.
{"formula": "MgHg3Te4", "space_group": "I-42m", "property": "large polarons", "method": {"name": "r²SCAN+rVV10, by Fröhlich's model and Feynman's solution of it, from the band masses, the Born charges and the vibrations at Γ, with the response to a field in r²SCAN", "program": "dft", "known_error": "In our tests on six simple semiconductors and halides, the electrons' coupling lay within 20% of the value that follows from measurements in five (listed by Devreese, arXiv:cond-mat/0004497) and was half of it in CuCl (whose measured phonon we took from memory), and holes, edges of d or f bands and compounds of Pb, Bi or Po weren't tested."}, "notes": ["Spin–orbit coupling is left out. Where an edge is made of the levels of Hg or Te, other than s levels, it can change that carrier's mass severalfold, and the other values change with the mass.", "Masses are in electron masses, at the polar phonons' energy from each band edge, and α is the Fröhlich coupling. The model leaves out short-range forces, which can trap a carrier whatever its α.", "The remaining notes are on the crystal's structure and ground state.", "The ground state's two gaps alone don't show whether spin–orbit coupling has inverted the bands.", "With spin–orbit coupling a gap in r²SCAN+rVV10 is usually too narrow, unless the bands are inverted, so it needn't be nearer the real one than the gap without."], "caution": "Some of these results are doubtful; see the notes after them.", "structure": {"cell": {"a": 6.502, "c": 13.008}, "sites": [["Mg", "2a", 0, 0, 0], ["Hg", "2b", 0, 0, 0.5], ["Hg", "4d", 0, 0.5, 0.25], ["Te", "8i", 0.2471, 0.2471, 0.1236]], "relaxed_in": "r²SCAN+rVV10", "starting_structure": "a calculated one from the Alexandria database"}, "values": {"electron_frohlich_coupling": null, "electron_polaron_binding_meV": null, "electron_polaron_mass_m_e": null, "hole_frohlich_coupling": null, "hole_polaron_binding_meV": null, "hole_polaron_mass_m_e": null, "mean_longitudinal_polar_phonon_meV": null}, "ground_state": {"method": "r²SCAN+rVV10", "program": "dft", "energy_above_hull_meV_per_atom": 13, "magnetic_order": "none"}, "notes_on_the_results": {"notes": ["A polar vibration is so soft that the coupling depends on small errors in the forces. The lowest polar one lies at 16 cm⁻¹, and its kinetic energy is 74% Hg and 25% Te. Adding (2.5 meV)² to the square of each vibration's energy changes the coupling by more than our limit of 8%.", "ε∞ is 10.46 and ε₀ is 17.5, and 1/ε∞ − 1/ε₀, as a mean over directions, is 0.0385. The longitudinal polar modes that screen most lie between 5 and 32 meV. One mean stands for them only roughly. Of all this, only ε∞ counts as a value.", "Electrons, at Γ: the conductivity mass is 0.041, and α uses ⟨√m⟩² = 0.041. Summed over the polar modes, α is 0.27, and with a mean phonon of 13 meV the length √(ħ/2mω) is 85.7 Å. The polaron is bound by 3.4 meV, and its mass is 0.043. None of these numbers for the electrons counts as a value, since they rest on that soft vibration.", "Holes, at Γ: the conductivity mass is 0.36, and α uses ⟨√m⟩² = 0.36, over 3 bands. Summed over the polar modes, α is 0.80, and with a mean phonon of 13 meV the length √(ħ/2mω) is 28.9 Å. The polaron is bound by 10.3 meV, and its mass is 0.45. With the band's anisotropy, the coupling is taken to add to the polaron's mass as α = 1.24 would in a round band. By direction and band, the masses run from about 0.042 to 2.2 or more, so one mass stands for them only roughly. None of these numbers for the holes counts as a value, since they rest on that soft vibration.", "The lowest vibration at Γ, at 16 cm⁻¹, is too near zero to tell whether the crystal would distort.", "With so narrow a calculated gap, ε∞ and a light band's mass can be far off, and the polarons' values with them.", "The remaining notes are on the crystal's structure and ground state.", "In r²SCAN+rVV10, a gap as narrow as this crystal's is often half the real one, or less."]}, "run_times": {"this_property": ["r²SCAN+rVV10 finite-difference Γ-point phonons with their ground state (8 atoms, 147 k-points): 73 s on 16 vCPUs (AMD EPYC).", "r²SCAN DFPT permittivity and Born charges with their ground state (8 atoms, 147 k-points, further k-points of its own for the field's response): 70 s on 16 vCPUs (AMD EPYC).", "r²SCAN+rVV10 single point with band energies (8 atoms, 75 k-points, bands at 49 k-points): 21 s on 4 vCPUs (AMD EPYC).", "Together these used 40 vCPU-minutes."]}}